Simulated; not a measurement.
{"formula": "Sr3ZnON2", "space_group": "P4/mmm", "property": "band gap", "method": {"name": "HSE06, without phonons or spin–orbit coupling, but for the values that name the coupling", "program": "dft", "known_error": "In our tests on 150 semiconductors to which it gave 1 to 4 eV, HSE06 missed the measured gap by 0.3 eV on average, and was up to about 1 eV too narrow in ionic ones."}, "structure": {"cell": {"a": 3.802, "c": 8.908}, "sites": [["Sr", "1a", 0, 0, 0], ["Sr", "2h", 0.5, 0.5, 0.2751], ["Zn", "1b", 0, 0, 0.5], ["O", "1c", 0.5, 0.5, 0], ["N", "2g", 0, 0, 0.2952]], "relaxed_in": "r²SCAN", "starting_structure": "a calculated one, made by putting other elements into a structure from the Materials Project or the Crystallography Open Database and relaxing it with the learned potential PET-OMat"}, "values": {"band_gap_eV": 1.86, "gap_type": "indirect", "valence_top_at": "Z", "conduction_bottom_at": "Γ", "least_direct_gap_eV": 1.95, "least_direct_gap_at": "Γ", "band_gap_with_spin_orbit_eV": 1.83}, "ground_state": {"method": "r²SCAN", "program": "dft", "energy_above_hull_meV_per_atom": 10, "band_gap_eV": 1.25, "magnetic_order": "none"}, "notes_on_the_results": {"notes": ["The gap with spin–orbit coupling is HSE06's, less the 0.03 eV that the coupling takes from the gap in r²SCAN on this structure."]}, "run_times": {"this_property": ["HSE06 single point with band energies (7 atoms, 147 k-points, bands at 7 k-points): 15 s on 16 vCPUs (AMD EPYC).", "r²SCAN+SOC single point with band energies (7 atoms, 72 k-points, with a search for the band edges over many further k-points): 10 s on 16 vCPUs (AMD EPYC).", "Together these used 6.7 vCPU-minutes.", "Of these, the runs added for a study of the band edges with spin–orbit coupling (methods run: r²SCAN+SOC) used 2.7 vCPU-minutes.", "A calculation may also rest on runs that weren't added for it."]}}